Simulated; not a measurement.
{"formula": "Y5Rh4Pd", "space_group": "P4/mmm", "property": "relaxed structure and formation energy", "method": {"name": "r²SCAN", "program": "dft", "known_error": "On alloys and other crystals with few anions or none in our tests, it missed measured formation enthalpies by 0.05 eV per atom and volumes by 1.5% on average. Its competing phases and elements may have used any of our builds. Put on one zero, their energies agreed within 0.13 meV per atom in nine of ten, but about one magnetic run in fifty ended in another state."}, "notes": ["A learned potential took the relaxation's first steps, and DFT finished it. No distortion of lower symmetry was looked for, except any that an order of spins or orbitals brings, so the crystal may be unstable against one.", "The hull is built from a list of measured and predicted phases of these elements, in the same method. Most of those were relaxed by a learned potential and then loosely by DFT, which in a few left the potential's cell as it was.", "In our tests the cohesive energies of 22 transition metals missed by 0.4 eV per atom on average, and a compound carries its elements' errors in proportion.", "The states at the Fermi level are averaged over about 0.1 eV.", "A label such as Y1 counts that element's sites, in the structure's order.", "The formation energy is relative to hcp Y (ferromagnetic in r²SCAN, unlike the real metal; the moments lower that metal by about 40 meV per Y atom), fcc Rh and fcc Pd (ferromagnetic in r²SCAN, unlike the real metal; the moments lower that metal by about 10 meV per Pd atom).", "Our list of phases has no other structure of this formula, so none was compared."], "values": {"formation_energy_eV_per_atom": -0.877, "energy_above_hull_meV_per_atom": 7, "cohesive_energy_eV_per_atom": 5.52, "band_gap_eV": 0.0, "states_at_fermi_level_per_eV_per_atom": 0.48, "unenhanced_sommerfeld_coefficient_mJ_per_K2_per_mol_of_atoms": 1.13, "density_g_per_cm3": 7.9, "volume_Å3_per_atom": 20.22, "magnetic_order": "none", "dimensions_of_bonding": 3, "is_polar": false, "nearest_neighbours_Å": {"Y–Rh": 2.95, "Y–Pd": 3.02}, "neighbours": {"Y1": "8 Rh at 2.96 Å and 6 Y (4 at 3.41 and 2 at 3.45 Å)", "Y2": "8 Rh (4 at 2.96 and 4 at 2.97 Å) and 6 Y (4 at 3.41, 1 at 3.44 and 1 at 3.45 Å)", "Y3": "4 Rh at 2.95 Å, 4 Pd at 3.02 Å and 6 Y (4 at 3.41, 1 at 3.44 and 1 at 3.64 Å)", "Rh1": "8 Y at 2.96 Å and 6 Rh (4 at 3.41, 1 at 3.46 and 1 at 3.47 Å)", "Rh2": "8 Y (4 at 2.95 and 4 at 2.97 Å), 5 Rh (4 at 3.41 and 1 at 3.47 Å) and 1 Pd at 3.52 Å", "Pd": "8 Y at 3.02 Å, 4 Pd at 3.41 Å and 2 Rh at 3.52 Å"}, "lowest_mixture_of_other_formulas": [{"formula": "YRh", "space_group": "Pm-3m", "share_of_atoms": 0.8, "formation_energy_eV_per_atom": -0.874, "structure_is_from": "the Materials Project"}, {"formula": "YPd", "space_group": "Cmcm", "share_of_atoms": 0.2, "formation_energy_eV_per_atom": -0.921, "structure_is_from": "the Materials Project"}], "energy_above_that_mixture_meV_per_atom": 7}, "structure": {"cell": {"a": 3.407, "c": 17.424}, "sites": [["Y", "1a", 0, 0, 0], ["Y", "2g", 0, 0, 0.1981], ["Y", "2g", 0, 0, 0.3957], ["Rh", "2h", 0.5, 0.5, 0.0992], ["Rh", "2h", 0.5, 0.5, 0.2982], ["Pd", "1d", 0.5, 0.5, 0.5]], "relaxed_in": "r²SCAN", "before_relaxation": {"source": "a calculated one from the Alexandria database", "space_group": "P4/mmm", "cell": {"a": 3.426, "c": 17.551}, "sites": [["Y", "1a", 0, 0, 0], ["Y", "2g", 0, 0, 0.1984], ["Y", "2g", 0, 0, 0.3957], ["Rh", "2h", 0.5, 0.5, 0.0992], ["Rh", "2h", 0.5, 0.5, 0.2984], ["Pd", "1d", 0.5, 0.5, 0.5]]}}, "notes_on_the_results": {"notes": ["The relaxed crystal is itself among the listed phases, one from Alexandria.", "No lower state came from starting with parallel or opposed spins."]}, "run_times": {"relaxation_and_ground_state": ["The learned potential PET-MAD, first guess at the structure, which DFT may not use (10 atoms): 13 s on 4 vCPUs (AMD EPYC).", "r²SCAN single point, 10 runs: from 9 s (10 atoms, 200 k-points, light settings) to 28 s (10 atoms, 162 k-points, spin-polarised, light settings) on 4 vCPUs (AMD EPYC), summing to 3.1 min.", "r²SCAN single point, 4 runs (20 atoms, spin-polarised, light settings): from 13 s (98 k-points) to 27 s (100 k-points) on 16 vCPUs (AMD EPYC), summing to 79 s.", "r²SCAN relaxation, 2 runs (10 atoms): 12 s (256 k-points, 7 steps) and 17 s (400 k-points, 5 steps) on 16 vCPUs (AMD EPYC).", "r²SCAN single point with band energies (10 atoms, 256 k-points, bands at 126 k-points): 11 s on 16 vCPUs (AMD EPYC).", "Together these used 45 vCPU-minutes."]}}